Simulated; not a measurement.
{"material": "amorphous SiO₂/largely crystalline HfO₂ with an oxide layer of 75% Rb and 25% Nb", "family": "dipole layers between amorphous silica and largely crystalline hafnia", "design": {"dopant": "Nb", "codopant": "Rb", "share": 75}, "added_cations_1e14_per_cm2": {"Nb": 1.81, "Rb": 5.44}, "method": "Learned potentials made this structure. NEP89 quenched the two films, and PET-MAD relaxed them, and then, with every mass set to 25 u, melted the middle of the stack at 5000 K, held it at 3200 K for 4.5 ps, cooled it to 1400 K in 9 ps and then to 100 K, and relaxed it. r²SCAN at 500 eV (PAW, Γ point, dipole correction) then relaxed it for up to 12 steps, towards 0.12 eV/Å. Atoms tagged 0 stayed where the potentials put them, and those tagged 2 moved as one body. The undoped stacks' and crystalline oxides' values were calculated beforehand in the DFT code, with the same PAW files. A threshold shift is the vacuum step of a blank, which is the same stack with a layer of HfO₂, less this stack's.", "check_against_measurements": "This method missed its check: for six elements, differences between mean shifts were 0.32 V off, where 0.25 was allowed and predicting no change gives 0.44. That supports a large change's direction, and not its size. The other quantities are unchecked. No measured shift was compared for Nb. No measured shift was compared for Rb.", "limits": "There is no silicon channel, gate metal or fixed charge, and the layer was put at the interface by hand. The potentials have no explicit long-range electrostatics. PET-MAD's energies favour large dipoles more than r²SCAN's do, so it probably exaggerates differences between layers. The slab's free faces can set its gap. The melt's height is fixed by an assumed volume for each oxide, which the added thickness mostly repeats.", "note": "This is one small glass. Its step scatters from glass to glass by 0.6 to 1.2 V, depending on the layer, so only the mean of many is a prediction. A state's shares are as the DFT code divides it among the atoms, and another division would give other shares.", "zero_of_the_shifts": "The blank only adds HfO₂ to HfO₂, which should shift nothing, yet its vacuum step lies 0.26 ± 0.05 V from that of the stack with no layer, for an unknown cause. So the zero of these shifts is unsure by about that much, and those from the blank were mostly more negative than the measured ones.", "threshold_shift_of_all_cells_V": {"mean": -1.664, "standard_error": 0.115, "cells": 126, "mean_from_the_stack_with_no_layer": -1.396}, "r2SCAN": {"vacuum_step_hafnia_less_silica_eV": -0.126, "slab_gap_eV": 3.817, "highest_filled_state_shares": {"O": 0.95, "Si": 0.04, "Hf": 0.0, "Rb": 0.01, "Nb": 0.0}, "lowest_empty_state_shares": {"O": 0.67, "Si": 0.24, "Hf": 0.02, "Rb": 0.05, "Nb": 0.03}, "threshold_shift_V": -0.977, "largest_force_left_eV_per_angstrom": 0.068, "dopants": {"Nb": {"effective_coordination_number": 3.91, "oxygen_bond_angstrom": 1.845, "share_of_its_oxygens_on_Si": 0.0, "share_of_its_oxygens_on_Hf": 0.75}, "Rb": {"effective_coordination_number": 6.78, "oxygen_bond_angstrom": 2.988, "share_of_its_oxygens_on_Si": 0.57, "share_of_its_oxygens_on_Hf": 0.39}}, "Si_O_Si_bridges": 46, "oxygens_on_one_Si": 4, "O_O_bonds": 0}, "structure_from_the_learned_potentials": {"cell_angstrom": [10.5, 10.5, 29.0], "elements": "O Si O Si O O Si Si O Si O Si O O O O Si O O O O Si Si O O O Si O O O O O Si O O O O Si O O O O Si O O Si Si Si O O O Si O O Si O O O O O O Si Si O O O O O Si Si Si Si O O O O O Hf O Hf O Hf O O O O Hf O O O Hf O O O Hf Hf O O O O O Hf O O O Hf O O O O O Hf Hf Hf Hf Hf Hf O O Hf O O O O Hf Hf O Hf O O Hf O Hf O O O O Hf Hf Hf O O O O O Rb Rb Rb O Rb Rb Nb O O Nb O Rb O O O", "tags": "1100011110000011101010000110011010101000100101000000110010011111111111001212111211112212122112111112212212221221121221222122121222221111221212111111111111111111", "positions_angstrom": [[2.129, 9.926, 12.268], [7.029, 0.134, 11.426], [5.775, 4.204, 5.3], [0.482, 7.724, 5.943], [7.397, 4.171, 7.31], [2.364, 3.7, 9.711], [5.342, 1.62, 9.844], [5.89, 9.968, 13.989], [5.318, 5.88, 13.415], [7.151, 4.893, 5.863], [1.87, 5.605, 8.179], [2.647, 4.184, 8.189], [4.549, 8.046, 6.201], [10.038, 4.964, 7.175], [6.772, 2.188, 9.294], [7.466, 5.152, 9.882], [6.446, 6.394, 9.566], [0.224, 9.252, 5.399], [7.522, 7.639, 9.465], [6.677, 8.81, 7.314], [5.639, 0.956, 11.289], [1.114, 0.074, 5.852], [10.056, 5.0, 5.544], [2.691, 8.866, 8.104], [0.391, 0.531, 7.22], [3.498, 4.725, 11.875], [3.317, 3.406, 10.971], [0.072, 7.45, 7.519], [1.223, 1.496, 5.07], [10.102, 5.799, 9.649], [0.326, 1.352, 11.754], [8.544, 4.627, 5.039], [3.252, 9.949, 9.273], [0.797, 4.043, 5.063], [2.763, 2.101, 11.792], [3.434, 2.932, 5.355], [7.134, 10.035, 9.9], [5.918, 7.465, 6.832], [4.088, 4.281, 7.454], [10.306, 6.548, 5.061], [4.468, 9.457, 13.214], [8.363, 1.619, 7.405], [0.286, 5.98, 8.199], [9.355, 3.464, 10.77], [2.669, 10.062, 5.905], [4.466, 6.094, 12.123], [9.507, 0.617, 8.027], [7.537, 9.067, 8.66], [5.611, 6.534, 8.125], [2.092, 7.518, 5.891], [8.942, 9.605, 8.132], [4.738, 3.371, 6.257], [8.263, 1.181, 11.641], [9.802, 1.2, 9.477], [7.131, 2.637, 7.794], [1.788, 3.089, 7.317], [8.999, 5.743, 12.055], [5.706, 2.26, 7.028], [6.842, 6.506, 5.895], [3.299, 7.315, 12.27], [4.413, 0.595, 8.934], [9.53, 1.87, 10.9], [3.481, 8.94, 12.091], [5.306, 6.394, 10.724], [4.692, 3.039, 10.241], [3.876, 9.102, 10.508], [6.054, 9.017, 15.244], [2.009, 0.331, 9.87], [1.807, 0.807, 11.425], [8.95, 5.085, 10.632], [1.808, 2.898, 5.679], [3.081, 8.616, 6.539], [7.181, 0.286, 18.302], [2.034, 9.038, 23.957], [5.516, 2.77, 20.204], [5.535, 9.036, 23.953], [5.556, 8.046, 20.145], [0.364, 6.714, 19.78], [9.198, 7.962, 19.668], [3.786, 2.639, 23.519], [1.903, 2.705, 19.686], [3.761, 1.635, 19.795], [8.941, 0.223, 20.239], [3.925, 5.548, 18.292], [3.788, 4.108, 22.128], [7.287, 4.107, 22.137], [5.569, 4.196, 18.773], [2.043, 6.595, 23.901], [2.034, 8.016, 20.043], [0.284, 4.111, 22.14], [7.284, 2.634, 23.523], [9.286, 9.138, 16.463], [5.512, 0.238, 20.274], [9.034, 6.594, 23.908], [3.821, 6.917, 19.836], [0.208, 1.454, 19.761], [3.956, 3.025, 18.226], [7.15, 8.26, 18.232], [2.16, 5.491, 20.25], [2.038, 3.787, 23.949], [7.289, 1.382, 21.937], [5.527, 9.46, 18.664], [3.793, 6.636, 21.943], [0.277, 1.385, 21.942], [9.055, 2.753, 20.047], [5.538, 5.226, 22.425], [0.282, 9.357, 22.143], [7.288, 6.635, 21.946], [7.182, 3.021, 18.295], [3.783, 9.356, 22.136], [9.033, 3.786, 23.957], [8.888, 4.208, 18.586], [2.284, 4.302, 18.472], [3.786, 7.888, 23.53], [2.176, 9.453, 18.567], [0.284, 7.89, 23.536], [9.035, 5.226, 22.433], [2.079, 0.259, 20.258], [5.536, 1.342, 23.889], [7.285, 7.887, 23.533], [3.784, 1.382, 21.937], [0.136, 2.443, 14.692], [7.287, 9.354, 22.138], [5.536, 6.592, 23.902], [8.795, 9.541, 18.414], [0.283, 2.638, 23.527], [5.548, 5.515, 20.315], [5.536, 10.47, 22.42], [0.287, 6.637, 21.951], [9.033, 9.038, 23.961], [2.033, 10.474, 22.426], [5.532, 3.784, 23.95], [7.323, 6.908, 19.8], [3.888, 8.258, 18.236], [10.267, 2.399, 17.878], [8.984, 5.517, 20.271], [2.033, 1.346, 23.894], [9.033, 10.474, 22.426], [7.272, 1.638, 19.838], [2.038, 5.227, 22.427], [3.818, 0.267, 18.304], [9.031, 1.344, 23.9], [9.156, 4.435, 16.441], [7.228, 5.516, 18.338], [0.556, 7.396, 14.731], [9.692, 8.384, 12.171], [6.803, 3.386, 13.206], [0.922, 5.045, 13.174], [7.003, 9.614, 12.667], [3.438, 1.383, 15.421], [7.572, 6.798, 15.241], [0.109, 3.292, 16.233], [0.855, 7.613, 17.868], [1.828, 4.058, 16.487], [0.491, 8.427, 16.196], [0.269, 10.322, 18.493], [3.911, 7.294, 15.449], [0.313, 5.067, 18.556], [1.94, 9.575, 16.401], [5.843, 1.035, 14.181]]}, "structure_after_r2SCAN": {"cell_angstrom": [10.5, 10.5, 29.0], "elements": "O Si O Si O O Si Si O Si O Si O O O O Si O O O O Si Si O O O Si O O O O O Si O O O O Si O O O O Si O O Si Si Si O O O Si O O Si O O O O O O Si Si O O O O O Si Si Si Si O O O O O Hf O Hf O Hf O O O O Hf O O O Hf O O O Hf Hf O O O O O Hf O O O Hf O O O O O Hf Hf Hf Hf Hf Hf O O Hf O O O O Hf Hf O Hf O O Hf O Hf O O O O Hf Hf Hf O O O O O Rb Rb Rb O Rb Rb Nb O O Nb O Rb O O O", "tags": "1100011110000011101010000110011010101000100101000000110010011111111111001212111211112212122112111112212212221221121221222122121222221111221212111111111111111111", "positions_angstrom": [[2.191, 9.911, 12.191], [7.033, 0.161, 11.475], [5.775, 4.204, 5.3], [0.482, 7.724, 5.943], [7.397, 4.171, 7.31], [2.358, 3.746, 9.728], [5.368, 1.563, 9.779], [5.779, 10.184, 13.969], [5.435, 5.931, 13.358], [7.151, 4.893, 5.863], [1.87, 5.605, 8.179], [2.647, 4.184, 8.189], [4.549, 8.046, 6.201], [10.038, 4.964, 7.175], [6.809, 2.145, 9.285], [7.49, 5.098, 9.781], [6.5, 6.368, 9.519], [0.224, 9.252, 5.399], [7.58, 7.602, 9.398], [6.677, 8.81, 7.314], [5.62, 0.906, 11.226], [1.114, 0.074, 5.852], [10.056, 5.0, 5.544], [2.691, 8.866, 8.104], [0.391, 0.531, 7.22], [3.66, 4.677, 11.829], [3.374, 3.38, 10.925], [0.072, 7.45, 7.519], [1.223, 1.496, 5.07], [10.116, 5.798, 9.655], [0.358, 1.272, 11.694], [8.544, 4.627, 5.039], [3.302, 9.936, 9.237], [0.797, 4.043, 5.063], [2.798, 2.093, 11.754], [3.434, 2.932, 5.355], [7.206, 9.962, 9.983], [5.918, 7.465, 6.832], [4.088, 4.281, 7.454], [10.306, 6.548, 5.061], [4.507, 9.417, 13.169], [8.363, 1.619, 7.405], [0.286, 5.98, 8.199], [9.39, 3.465, 10.761], [2.669, 10.062, 5.905], [4.575, 6.073, 12.068], [9.507, 0.617, 8.027], [7.537, 9.067, 8.66], [5.611, 6.534, 8.125], [2.092, 7.518, 5.891], [8.942, 9.605, 8.132], [4.738, 3.371, 6.257], [8.272, 1.205, 11.651], [9.794, 1.202, 9.474], [7.131, 2.637, 7.794], [1.788, 3.089, 7.317], [8.89, 5.793, 11.983], [5.706, 2.26, 7.028], [6.842, 6.506, 5.895], [3.379, 7.279, 12.181], [4.494, 0.516, 8.842], [9.555, 1.869, 10.911], [3.523, 8.913, 12.034], [5.389, 6.402, 10.684], [4.662, 2.969, 10.078], [3.928, 9.08, 10.458], [5.805, 9.455, 15.407], [2.083, 0.357, 9.813], [1.854, 0.794, 11.374], [8.928, 5.061, 10.603], [1.808, 2.898, 5.679], [3.081, 8.616, 6.539], [7.322, 0.592, 17.43], [2.118, 9.359, 23.114], [5.6, 3.093, 19.39], [5.618, 9.357, 23.11], [5.647, 8.359, 19.169], [0.438, 7.035, 18.95], [9.298, 8.282, 18.908], [3.869, 2.96, 22.676], [1.978, 3.002, 18.864], [3.879, 1.901, 18.956], [9.022, 0.536, 19.408], [3.99, 5.847, 17.486], [3.871, 4.429, 21.286], [7.37, 4.428, 21.294], [5.635, 4.501, 17.971], [2.127, 6.916, 23.059], [2.084, 8.322, 19.218], [0.368, 4.432, 21.298], [7.367, 2.955, 22.681], [9.342, 9.523, 15.616], [5.602, 0.552, 19.356], [9.117, 6.915, 23.066], [3.907, 7.25, 19.009], [0.287, 1.787, 18.935], [4.026, 3.326, 17.409], [7.34, 8.538, 17.386], [2.229, 5.795, 19.414], [2.122, 4.108, 23.106], [7.372, 1.703, 21.095], [5.632, 9.736, 17.542], [3.876, 6.957, 21.1], [0.36, 1.706, 21.1], [9.129, 3.057, 19.215], [5.621, 5.546, 21.582], [0.366, 9.678, 21.301], [7.371, 6.956, 21.104], [7.245, 3.321, 17.455], [3.867, 9.677, 21.294], [9.116, 4.106, 23.114], [8.932, 4.531, 17.807], [2.35, 4.598, 17.685], [3.869, 8.208, 22.687], [2.258, 9.781, 17.756], [0.368, 8.211, 22.694], [9.118, 5.547, 21.59], [2.178, 0.566, 19.429], [5.619, 1.663, 23.046], [7.368, 8.208, 22.69], [3.867, 1.702, 21.095], [0.003, 2.954, 13.897], [7.37, 9.675, 21.296], [5.62, 6.913, 23.06], [8.911, 9.848, 17.621], [0.366, 2.959, 22.684], [5.621, 5.838, 19.493], [5.619, 10.791, 21.577], [0.37, 6.958, 21.109], [9.116, 9.358, 23.118], [2.116, 10.794, 21.583], [5.616, 4.105, 23.107], [7.395, 7.239, 18.972], [3.892, 8.555, 17.412], [10.355, 2.744, 17.034], [9.06, 5.828, 19.44], [2.116, 1.667, 23.051], [9.116, 10.795, 21.584], [7.324, 1.911, 18.986], [2.121, 5.548, 21.584], [3.874, 0.579, 17.431], [9.114, 1.664, 23.057], [9.153, 4.842, 15.672], [7.278, 5.826, 17.524], [0.64, 7.765, 13.933], [9.685, 8.428, 11.605], [7.301, 3.479, 13.668], [1.039, 5.406, 12.634], [6.985, 9.709, 12.784], [3.321, 1.882, 14.887], [7.635, 7.151, 14.704], [0.141, 3.75, 15.463], [0.868, 7.958, 17.027], [1.909, 4.448, 15.654], [0.556, 8.829, 15.379], [0.358, 10.67, 17.661], [3.719, 7.236, 15.092], [0.38, 5.372, 17.71], [2.015, 9.948, 15.587], [5.744, 1.247, 13.986]]}, "run_times": ["melt and quench of 2 cells with the learned potential PET-MAD, 64 runs (160 atoms): 2,134 to 6,205 s each on 4 vCPUs (AMD EPYC, Intel Xeon).", "r²SCAN relaxation, 126 runs (160 atoms): 122 to 906 s each on 16 vCPUs (AMD EPYC, Intel Xeon).", "HSE06 single point, 4 runs (160 atoms): 405 to 897 s each on 16 vCPUs (AMD EPYC, Intel Xeon)."]}